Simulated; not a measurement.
{"formula": "TaCoNi2", "space_group": "I4/mmm", "property": "magnetocrystalline anisotropy and orbital moments", "method": {"name": "r²SCAN with spin–orbit coupling, in the projected form, by second variation, summed by tetrahedra", "program": "dft", "known_error": "On 20 ferromagnetic metals in our tests, given their measured structures and orders, it had the measured easy direction for 16 and the anisotropy constant within a factor of two for 10, but another order can reverse its sign. r²SCAN has no unique form for spins that can tilt. On 60 random magnets with small cells, in the DFT code but with smearing, older PAW data and coarser k-meshes, the spin–orbit part in its multicollinear form, which we trust less, differed from the projected form's by a median of 21%, and had the other sign for 6. In the projected form, second variation came within 10% of self-consistent runs for 56 of the 58 of those that had both."}, "notes": ["In the calculated order, spins are opposed in half of the Co–Co pairs at 3.59 Å and in 1/4 at 4.52 Å. The real crystal's pattern can be another.", "With so heavy an element, second variation can be a third off a self-consistent result.", "The anisotropy is for 0 K, and includes the dipolar energy. We haven't tested the orbital moments against measurements.", "The remaining notes are on the crystal's structure and ground state.", "r²SCAN puts the magnetic metals Cr, Fe and Co too low in energy beside many of their compounds, so one that has been made can seem unstable, most of all where that element is among its competing phases.", "r²SCAN can give a metal moments that are too large, or that the real one lacks, and can choose the wrong order."], "caution": "The crystal's structure or ground state is in some doubt; see the notes after the results.", "values": {"anisotropy_constant_MJ_per_m3": 0.44, "anisotropy_energy_meV_per_magnetic_atom": 0.13, "easy_axis": "c", "hard_axis": "[110]", "direction_is_clear_of_the_k_point_error": true, "orbital_moments_μB": {"spins along c": {"Ta": 0.005, "Co": 0.08, "Ni": 0.021}, "spins along [1 −1 0]": {"Ta": 0.0, "Co": 0.049, "Ni": 0.015}}}, "structure": {"cell": {"a": 3.59, "c": 7.489}, "sites": [["Ta", "2a", 0, 0, 0], ["Co", "2b", 0, 0, 0.5], ["Ni", "4d", 0, 0.5, 0.25]], "relaxed_in": "r²SCAN", "starting_structure": "a calculated one from the Alexandria database"}, "ground_state": {"method": "r²SCAN", "program": "dft", "energy_above_hull_meV_per_atom": 39, "magnetic_order": "antiferromagnetic"}, "notes_on_the_results": {"notes": ["Spin–orbit coupling is added to the collinear state by second variation. In r²SCAN the spin moments within atomic spheres are Ta ±0.05; Co ±1.30; Ni ±0.23 and 0.00 μB.", "The easiest direction is c. Spins along [1 −1 0] cost 0.131 meV per magnetic atom more, and along [110], the hardest, 0.158. The barrier between the first two is K = 0.44 MJ/m³, to within about 0.03 from the k-points and how they are summed. The order has less symmetry than the crystal, and this is for the domain whose spins are reversed by the shortest step along [1 −1 0] and kept by that along [110].", "In meV per magnetic atom, the energy along [1 −1 0] less that along c is made of +0.137 from spin–orbit coupling in second variation with smearing, −0.017 from removing the smearing and +0.012 from the dipolar fields between the atoms (without a sample's shape). Half the change in each element's spin–orbit energy is Ta +0.110, Co +0.112, Ni −0.054. That splits what two elements cause together equally between them, and would add up to the first part if second order were exact.", "Orbital moments are means over a site's atoms, projected on orthogonalised (Löwdin) atomic orbitals, in second variation, and positive where parallel to the atom's spin.", "The dipolar part is summed over the spin density of the run without spin–orbit coupling. It leaves out each atom's field on itself, taking an atom to be all the points that lie nearest to it.", "In its projected form, r²SCAN sees the spin density only along the direction that is being tested, so a tilt of the spins away from that direction has no exchange field.", "The finest k-mesh has 2,048 points. The directions' energies are summed on it by tetrahedra, which have no smearing but converge more slowly with the k-mesh. The density, the spin and orbital moments and the elements' shares have a Gaussian smearing of 0.1 eV. The PAW data and the cutoff, of 561 eV, are the defaults of the DFT code.", "The remaining notes are on the crystal's structure and ground state.", "Another structure of this formula, one from the Materials Project in space group Amm2, lies 26 meV per atom below the crystal.", "A non-collinear magnetic order, of which none was calculated, is likely to be lower.", "In its magnetic order, a distortion shifts atoms by up to 0.03 Å, which is averaged out in the structure that is given."]}, "run_times": {"this_property": ["r²SCAN single point (16 atoms, 256 k-points, spin-polarised): 70 s on 8 vCPUs (Intel Xeon).", "NumPy and SciPy, dipolar sum over the spin density: 7 s on 8 vCPUs (Intel Xeon).", "r²SCAN single point with force-theorem magnetic anisotropy, continued from the converged state (16 atoms, 256 k-points, 2,048-point k-mesh for the non-self-consistent bands, spin-polarised): 10 min on 8 vCPUs (Intel Xeon).", "Together these used 94 vCPU-minutes."]}}